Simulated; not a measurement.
{"formula": "LaPdGa3Ge", "space_group": "I4mm", "property": "electric field gradients and quadrupole couplings", "method": {"name": "r²SCAN", "program": "our DFT code", "known_error": "In our tests on 74 crystals, 83 quadrupole couplings of various elements lay typically 10% from the measured ones, and within 25% four times in five, though small ones can be far off."}, "notes": ["The gradients are for atoms at rest. Vzz is the tensor's principal value of largest size. A coupling is the size of eQVzz/h, for the isotope's tabulated quadrupole moment Q (Stone, IAEA, INDC(NDS)-0833, 2021). A site's number counts its element's sites in the structure's order."], "caution": "Some of these results are doubtful; see the notes after them.", "values": {"sites": {"La1": {"Vzz_1e21_V_per_m2": 2.49, "asymmetry": 0.0, "isotope": "139La", "quadrupole_coupling_size_MHz": 12.4, "highest_NQR_line_MHz": 2.65}, "La2": {"Vzz_1e21_V_per_m2": 6.44, "asymmetry": 0.0, "isotope": "139La", "quadrupole_coupling_size_MHz": 32.1, "highest_NQR_line_MHz": 6.87}, "Pd1": {"Vzz_1e21_V_per_m2": 2.19, "asymmetry": 0.0, "isotope": "105Pd", "quadrupole_coupling_size_MHz": 34.9, "highest_NQR_line_MHz": 10.5}, "Pd2": {"Vzz_1e21_V_per_m2": -1.84, "asymmetry": 0.0, "isotope": "105Pd", "quadrupole_coupling_size_MHz": 29.3, "highest_NQR_line_MHz": 8.8}, "Ga1": {"Vzz_1e21_V_per_m2": 12.5, "asymmetry": 0.23, "Vzz_axis": "at right angles to c", "isotope": "69Ga", "quadrupole_coupling_size_MHz": 51.9, "highest_NQR_line_MHz": 26.2}, "Ga2": {"Vzz_1e21_V_per_m2": 9.9, "asymmetry": 0.22, "Vzz_axis": "at right angles to c", "isotope": "69Ga", "quadrupole_coupling_size_MHz": 40.9, "highest_NQR_line_MHz": 20.6}, "Ga3": {"Vzz_1e21_V_per_m2": 7.63, "asymmetry": 0.61, "Vzz_axis": "at right angles to c", "isotope": "69Ga", "quadrupole_coupling_size_MHz": 31.5, "highest_NQR_line_MHz": 16.7}, "Ge1": {"Vzz_1e21_V_per_m2": 7.42, "asymmetry": 0.0, "isotope": "73Ge", "quadrupole_coupling_size_MHz": 35.2, "highest_NQR_line_MHz": 5.86}, "Ge2": {"Vzz_1e21_V_per_m2": -2.13, "asymmetry": 0.0, "isotope": "73Ge", "quadrupole_coupling_size_MHz": 10.1, "highest_NQR_line_MHz": 1.68}}}, "structure": {"cell": {"a": 4.355, "c": 25.547}, "sites": [["La", "2a", 0, 0, 0], ["La", "2a", 0, 0, 0.2919], ["Pd", "2a", 0, 0, 0.145], ["Pd", "2a", 0, 0, 0.8544], ["Ga", "4b", 0, 0.5, 0.0893], ["Ga", "4b", 0, 0.5, 0.1954], ["Ga", "4b", 0, 0.5, 0.401], ["Ge", "2a", 0, 0, 0.4702], ["Ge", "2a", 0, 0, 0.7591]], "relaxed_in": "r²SCAN", "starting_structure": "a calculated one, made by putting other elements into a structure from the Materials Project or the Crystallography Open Database and relaxing it with the learned potential PET-OMat"}, "ground_state": {"method": "r²SCAN", "program": "our DFT code", "energy_above_hull_meV_per_atom": 51, "magnetic_order": "none"}, "notes_on_the_results": {"notes": ["By Löwdin's projections, Ga1's p orbital along the axis of Vzz holds 0.48 electrons, and the two across it 0.74 each on average; Ga2's p orbital along the axis of Vzz holds 0.52 electrons, and the two across it 0.74 each on average; Ga3's p orbital along the axis of Vzz holds 0.59 electrons, and the two across it 0.74 each on average. These counts move charge from anions to cations, so they compare only between sites with like neighbours, and to about 0.03 electron. In our tests such counts followed large changes of a gradient, but not always those of about 10%.", "The gradient at Pd1 and Pd2 is what is left of large parts that cancel. In our repeats of gradients over 0.3 × 10²¹ V/m² that passed our other checks, our DFT code's and VASP's sizes differed by over a quarter at 3 of 36 sites of Pd and 12 of 55 of Pt.", "At La1, La2, Pd1, Pd2, Ge1 and Ge2, a coarser mesh of k-points may change the gradient by up to a quarter, or by 0.04 × 10²¹ V/m² where it is small."]}, "run_times": {"this_property": ["Our DFT code, r²SCAN single point with electric field gradients (12 atoms, 1,125 k-points): 23 s on 16 vCPUs (AMD EPYC).", "Our DFT code, r²SCAN single point with electric field gradients (12 atoms, 400 k-points): 46 s on 4 vCPUs (AMD EPYC).", "Our DFT code, r²SCAN single point (12 atoms, 400 k-points): 57 s on 4 vCPUs (AMD EPYC).", "Together these used 13 vCPU-minutes."]}}